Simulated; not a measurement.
{"formula": "K2Nb3O5Cl7", "space_group": "C2/c", "property": "surface energy and band edges", "of": {"face": "(1 1 0)", "termination": "Cl (out of O2Cl), with Nb at 1.45 Å, Cl at 2.35 Å, 2 O at 2.51 Å, 2 Cl at 2.77 Å, 2 O (out of O2Cl) at 3.38 Å and K at 3.74 Å beneath it as cut"}, "method": {"name": "r²SCAN on a slab", "program": "dft"}, "notes": ["The cut isn't flat, but goes round some atoms.", "The cut breaks 10.0 K–Cl (3.28 to 3.68 Å) and 4.0 Nb–O (2.12 Å) bonds per nm², for the two new faces together.", "The slab is bare and stoichiometric. A learned potential (PET-OMat) chose its cut and starting positions, from which r²SCAN relaxed it, with its middle held.", "The remaining notes are on the crystal's structure and ground state.", "The gap in r²SCAN is typically 20 to 30% too narrow, by our tests."], "caution": "Some of these results are doubtful; see the notes after them.", "values": {"surface_energy_J_per_m2": null, "ionisation_energy_eV": null, "electron_affinity_eV": null}, "structure": {"cell": {"a": 16.934, "b": 8.829, "c": 11.14, "beta": 112.94}, "sites": [["K", "8f", 0.2004, 0.0387, 0.3569], ["Nb", "4e", 0, 0.4626, 0.25], ["Nb", "8f", 0.0029, 0.2124, 0.9741], ["O", "4a", 0, 0, 0], ["O", "8f", 0.0026, 0.286, 0.1229], ["O", "8f", 0.0018, 0.3989, 0.875], ["Cl", "4e", 0, 0.9124, 0.25], ["Cl", "8f", 0.1526, 0.2134, 0.6324], ["Cl", "8f", 0.1526, 0.4272, 0.3411], ["Cl", "8f", 0.1573, 0.207, 0.0491]], "relaxed_in": "r²SCAN", "starting_structure": "a calculated one from the Materials Project", "slab": {"atoms": 68, "thickness_A": 15.4, "surface_cell": {"a": 9.55, "b": 11.14, "gamma": 110.2}}}, "ground_state": {"method": "r²SCAN", "program": "dft", "energy_above_hull_meV_per_atom": 0, "magnetic_order": "none"}, "notes_on_the_results": {"notes": ["More than 3.5 Å below the face, neighbouring atoms move 1.5 Å against each other as the slab relaxes, so it may no longer be a piece of this crystal. So its figures are unreliable, and none is given as a value."], "on_the_method": {"known_error": "None applies, since it gives no value."}}, "run_times": {"this_property": ["The learned potential PET-OMat, first guess at the structure, which DFT may not use (34 atoms): 15 s on 4 vCPUs (Intel Xeon).", "The learned potential PET-OMat, screening and relaxations of candidate slabs, 4 runs: from 2.6 min (at most 128 atoms, 1 face) to 8.7 min (at most 128 atoms, 12 faces) on 16 vCPUs (Intel Xeon), summing to 19 min.", "r²SCAN relaxation in a fixed cell, 4 runs (4 k-points, cell with vacuum): from 33 s (68 atoms, 6 steps) to 95 s (102 atoms, 8 steps) on 16 vCPUs (AMD EPYC), summing to 3.7 min.", "r²SCAN single point, 8 runs: from 10 s (34 atoms, 24 k-points) to 58 s (102 atoms, 6 k-points, cell with vacuum) on 16 vCPUs, summing to 3.6 min.", "r²SCAN single point with band energies (102 atoms, 6 k-points, bands at 14 k-points, cell with vacuum): 80 s on 16 vCPUs (AMD EPYC).", "r²SCAN single point with band energies, 2 runs (34 atoms, bands at 1 k-point): 17 s (15 k-points) and 18 s (12 k-points) on 4 vCPUs (AMD EPYC).", "HSE06 single point with band energies (34 atoms, 15 k-points, bands at 1 k-point): 19 s on 32 vCPUs (AMD EPYC).", "HSE06 single point (68 atoms, 4 k-points, cell with vacuum): 2.4 min on 16 vCPUs (AMD EPYC).", "Together these used 8.2 vCPU-hours.", "These runs were for 3 cuts of its faces together."]}}